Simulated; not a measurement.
{"formula": "Nb2Pd9Pt", "space_group": "P4/mmm", "property": "plasma frequency and Fermi velocity", "method": {"name": "r²SCAN", "program": "The DFT code and BoltzTraP2 26.3.1", "known_error": "In our tests on 28 metals, its plasma frequencies missed the measured ones by 13% in the median and were mostly too high, most of all in the magnets Fe and FeSn, at 1.7 and 2.6 times the measured."}, "notes": ["BoltzTraP2 interpolated the bands from 300 irreducible k-points. The sums over the Fermi surface are at 300 K, without spin–orbit coupling. The plasma frequency is Drude's, unscreened. All electrons are taken to have one mean free path λ, which isn't calculated. Correlations that make electrons heavier are left out."], "values": {"plasma_frequency_eV": 3.45, "rms_fermi_velocity_1e5_m_per_s": 4.59, "resistivity_times_mean_free_path_1e-16_ohm_m2": 21.5, "lowest_plasma_frequency_eV": 2.01, "highest_plasma_frequency_eV": 3.99, "resistivity_times_mean_free_path_along_best_axis_1e-16_ohm_m2": 16.0, "resistivity_times_mean_free_path_along_worst_axis_1e-16_ohm_m2": 70.7}, "structure": {"cell": {"a": 3.938, "c": 11.771}, "sites": [["Nb", "2g", 0, 0, 0.3245], ["Pd", "1c", 0.5, 0.5, 0], ["Pd", "2e", 0, 0.5, 0.5], ["Pd", "2h", 0.5, 0.5, 0.337], ["Pd", "4i", 0, 0.5, 0.1728], ["Pt", "1a", 0, 0, 0]], "relaxed_in": "r²SCAN", "starting_structure": "a calculated one from the Alexandria database"}, "ground_state": {"method": "r²SCAN", "program": "dft", "energy_above_hull_meV_per_atom": 63, "magnetic_order": "none"}, "notes_on_the_results": {"notes": ["The plasma frequency is 3.99 eV in the ab plane and 2.01 along c, with a root mean square of 3.45. On their own k-mesh, these sums have 0.33 states per eV and atom at the Fermi level.", "The resistivity times λ is 16.0 × 10⁻¹⁶ Ω m² in the ab plane and 70.7 along c, with a harmonic mean of 21.5."]}, "run_times": {"this_property": ["r²SCAN single point with band energies (12 atoms, 256 k-points, bands at 56 k-points): 45 s on 4 vCPUs (Intel Xeon).", "r²SCAN single point with band energies, 4 runs (12 atoms, 256 k-points): from 8 s (bands at 300 k-points) to 40 s (bands at 320 k-points) on 16 vCPUs, summing to 96 s.", "BoltzTraP2, band interpolation and Boltzmann transport, 3 runs (12 atoms, 8 bands): from 5 s (300 irreducible k-points) to 8 s (56 irreducible k-points) on 4 vCPUs (Intel Xeon), summing to 19 s.", "Together these used 30 vCPU-minutes."]}}